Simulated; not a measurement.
{"formula": "DyCr4Al8", "space_group": "I4/mmm", "property": "magnetic ordering temperature, exchange couplings and magnons", "method": {"name": "r²SCAN linear response, with a classical Monte Carlo", "program": "Our DFT code and UppASD 6.0.2"}, "notes": ["The spins are turned slightly, with all the electrons free to relax, and the energy is mapped on E = −Σ J e·e over pairs of unit vectors, so a positive J favours parallel spins.", "The Curie–Weiss temperature is much rougher than an ordering temperature, and can have the wrong sign where couplings compete.", "A coupling's neighbours are the number of such pairs that an atom of its first site has, on average.", "The remaining notes are on the crystal's structure and ground state.", "Dy is calculated as trivalent, with its 4f electrons held in the core, so their moment and levels are left out. Its PAW file is pslibrary's, regenerated with an added f projector that was set by agreement with VASP.", "r²SCAN can give a metal moments that are too large, or that the real one lacks, and can choose the wrong order."], "caution": "Some of these results are doubtful; see the notes after them.", "values": {"neel_temperature_without_4f_moments_K": 1710, "mean_field_temperature_without_4f_moments_K": 2580, "curie_weiss_temperature_without_4f_moments_K": -1500, "model_keeps_the_order": true, "magnon_bandwidth_meV": 563, "fastest_magnon_speed_km_per_s": 130, "mean_spins_with_what_they_induce_μB": {"Cr": 2.96}, "chief_couplings": [{"pair": "Cr–Cr", "distance_Å": 2.59, "neighbours": 2, "spins": "opposed", "J_meV": -206.6}, {"pair": "Cr–Cr", "distance_Å": 4.5, "neighbours": 4, "spins": "parallel", "J_meV": 34.3}, {"pair": "Cr–Cr", "distance_Å": 5.19, "neighbours": 4, "spins": "opposed", "J_meV": -10.3}, {"pair": "Cr–Cr", "distance_Å": 5.19, "neighbours": 6, "spins": "67% opposed", "J_meV": -6.9}, {"pair": "Cr–Cr", "distance_Å": 6.37, "neighbours": 2, "spins": "parallel", "J_meV": 10.7}, {"pair": "Cr–Cr", "distance_Å": 6.37, "neighbours": 2, "spins": "parallel", "J_meV": -8.6}, {"pair": "Cr–Cr", "distance_Å": 6.87, "neighbours": 4, "spins": "opposed", "J_meV": -13.9}, {"pair": "Cr–Cr", "distance_Å": 6.87, "neighbours": 12, "spins": "33% opposed", "J_meV": -0.4}, {"pair": "Cr–Cr", "distance_Å": 8.21, "neighbours": 4, "spins": "parallel", "J_meV": 5.2}, {"pair": "Cr–Cr", "distance_Å": 8.21, "neighbours": 4, "spins": "parallel", "J_meV": 1.4}]}, "structure": {"cell": {"a": 9.006, "c": 5.187}, "sites": [["Dy", "2a", 0, 0, 0], ["Cr", "8f", 0.25, 0.25, 0.25], ["Al", "8i", 0.3485, 0, 0], ["Al", "8j", 0.2747, 0.5, 0]], "relaxed_in": "r²SCAN", "starting_structure": "a calculated one from the Materials Project"}, "ground_state": {"method": "r²SCAN", "program": "our DFT code", "energy_above_hull_meV_per_atom": 0, "magnetic_order_without_4f_moments": "antiferromagnetic"}, "notes_on_the_results": {"notes": ["In this calculation it is a metal. The 4f spins of Dy are left out, since those electrons are held in the core. So these results are for the other spins alone. In the real crystal the 4f spins couple to those, which can change the order, its temperature and its magnons, most where the other spins' own couplings are weak.", "All of one atom's couplings add up to: Cr +667 meV. In such a sum each counts as positive where it favours this order. The model fades them out between 12 and 24 Å, and each sum is of the faded ones, though the chief couplings are given whole. In the model, parallel spins lie 527 meV per spin above this order, with the structure held.", "In the model this order is stable against every small turn, so no spiral, canting or other order lies lower.", "The magnons are from linear spin-wave theory without anisotropy. The higher magnons would be broadened by the electrons' spin flips.", "The response is on a k-mesh of 250 points, with a smearing of 0.1 eV.", "A metal's distant couplings converge slowly. In our test on 142 metals of up to 16 atoms, by the force theorem, a k-mesh 1.5 times as fine, with the couplings faded out by 36 Å, changed the mean-field temperature by a median 1%. It changed those stiffnesses and magnon speeds that we would give as values by a median 3%, and one in ten by over 14%, and it reversed the order's stability against small turns in 9 of the metals."]}, "run_times": {"this_property": ["Our DFT code, r²SCAN single point (26 atoms, 54 k-points, spin-polarised, light settings): 23 s on 4 vCPUs (AMD EPYC).", "Our DFT code, r²SCAN single point with exchange couplings (26 atoms, 250 k-points, spin-polarised): 11 min on 16 vCPUs (Intel Xeon).", "UppASD, classical Heisenberg Monte Carlo temperature scan with the model's ground state and spin waves (8 spins and 4,424 couplings per cell, supercells of some thousands of spins): 4.9 min on 4 vCPUs (AMD EPYC).", "Together these used 3.4 vCPU-hours."]}}